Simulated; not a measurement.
{"formula": "C4H8Br2CdO4Pb2", "space_group": "P-1", "property": "band gap under pressure", "method": {"name": "r²SCAN+rVV10, from cells of slightly less and more volume with the shape and atoms relaxed, at 0 K", "program": "dft", "known_error": "In our tests of r²SCAN on nine mostly stiff crystals without moments, the gap's dE/d ln V was on average 1.0 eV from the measured one and its dE/dP 7 meV per GPa, though a soft crystal's error per GPa can be many times that."}, "notes": ["Its molecules, chains or layers are only weakly bound to one another, so the modulus, and any slope per GPa, is rough.", "The slopes leave out spin–orbit coupling, which can change them.", "The remaining notes are on the crystal's structure and ground state.", "The gap in r²SCAN+rVV10 is typically 20 to 30% too narrow, by our tests.", "With spin–orbit coupling a gap in r²SCAN+rVV10 is usually too narrow, so it needn't be nearer the real one than the gap without."], "caution": "Some of these results are doubtful; see the notes after them.", "structure": {"cell": {"a": 7.352, "b": 8.106, "c": 10.754, "alpha": 84.57, "beta": 89.44, "gamma": 64.19}, "sites": [["Pb", "2i", 0.0797, 0.1659, 0.3906], ["Pb", "2i", 0.246, 0.9262, 0.1018], ["Cd", "2i", 0.1765, 0.0447, 0.744], ["H", "2i", 0.1136, 0.3349, 0.9889], ["H", "2i", 0.1184, 0.573, 0.0989], ["H", "2i", 0.1582, 0.5479, 0.865], ["H", "2i", 0.2213, 0.6335, 0.4232], ["H", "2i", 0.288, 0.661, 0.9286], ["H", "2i", 0.4373, 0.6332, 0.3479], ["H", "2i", 0.4518, 0.6538, 0.5791], ["H", "2i", 0.4677, 0.8386, 0.4867], ["C", "2i", 0.023, 0.6833, 0.0282], ["C", "2i", 0.1362, 0.6725, 0.9076], ["C", "2i", 0.3017, 0.7182, 0.3967], ["C", "2i", 0.366, 0.7747, 0.5131], ["O", "2i", 0.0306, 0.8313, 0.8225], ["O", "2i", 0.0347, 0.1405, 0.9291], ["O", "2i", 0.1739, 0.876, 0.3172], ["O", "2i", 0.1922, 0.9038, 0.5682], ["Br", "2i", 0.173, 0.3619, 0.6566], ["Br", "2i", 0.4429, 0.1878, 0.1801]], "relaxed_in": "r²SCAN+rVV10", "starting_structure": "a measured one from the Crystallography Open Database"}, "values": {"gap_slope_with_pressure_meV_per_GPa": -50.0, "gap_slope_with_log_volume_eV": 0.89, "least_direct_gap_slope_with_log_volume_eV": 0.64, "hydrostatic_bulk_modulus_GPa": 17.9}, "ground_state": {"method": "r²SCAN+rVV10", "program": "dft", "energy_above_hull_meV_per_atom": 157, "band_gap_eV": 3.56, "band_gap_with_spin_orbit_eV": 3.35, "magnetic_order": "none"}, "notes_on_the_results": {"notes": ["With 2% less and more volume (steps of 0.02 in ln V), and the shape and atoms relaxed, the pressure changes by +0.39 and −0.33 GPa, which is a bulk modulus of 17.9 GPa. Each 1% of volume changes a by 0.45%, b by 0.28% and c by 0.12%, and the angles too.", "The r²SCAN+rVV10 gap changes by −17 meV when squeezed and by +19 meV when stretched, so dE/d ln V is 0.89 eV and dE/dP is −50.0 meV per GPa.", "The least direct gap changes by −12 meV when squeezed and by +14 meV when stretched, so its dE/d ln V is 0.64 eV and its dE/dP is −35.7 meV per GPa.", "A slope of under 1 eV in the volume is within the method's error, so even its sign is unsure."]}, "run_times": {"this_property": ["r²SCAN+rVV10 relaxation in a fixed cell, 11 runs (42 atoms, 75 k-points): from 48 s (3 steps) to 3.0 min (7 steps) on 16 vCPUs (Intel Xeon), summing to 18 min.", "r²SCAN+rVV10 single point with band energies, 3 runs (42 atoms, 18 k-points, bands at 40 k-points): 17 to 25 s each on 16 vCPUs (Intel Xeon), summing to 66 s.", "Together these used 5.1 vCPU-hours."]}}